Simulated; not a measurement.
{"formula": "Au2O3", "space_group": "Fdd2", "property": "point defect", "of": {"defect": "S on O's site", "site": ["O", "16b", 0.0188, 0.3321, 0.1348]}, "method": {"name": "HSE06 supercell at one k-point, with the atoms held where r²SCAN left them after a search in PBEsol, and corrected for its size", "program": "VASP 6.6.1, with our DFT code for the band gap and the permittivities, and pydefect 0.10.1 for the correction", "known_error": "This sort of defect wasn't checked systematically, but donors' levels deeper than 0.1 eV were 0.3 eV from measured ones on average, and anion vacancies' 0.5 eV."}, "notes": ["An electron that might trap itself beside it wasn't sought. Only the nearest neighbours are listed, so longer bonds may be left out.", "The remaining notes are on the crystal's structure and ground state.", "In our tests on compounds of Rh, Ir, Pd, Pt or Au with oxygen or a halogen, the gap in r²SCAN was typically 30 to 50% narrower than HSE06's, which may itself be too wide."], "caution": "Some of these results are doubtful; see the notes after them.", "values": {"host_band_gap_eV": 2.52, "stable_charges": [0], "transition_levels": []}, "structure": {"cell": {"a": 10.539, "b": 12.871, "c": 3.907}, "sites": [["Au", "16b", 0.1168, 0.2045, 0], ["O", "8a", 0, 0, 0.0648], ["O", "16b", 0.0188, 0.3321, 0.1348]], "relaxed_in": "r²SCAN", "starting_structure": "a measured one from the Crystallography Open Database"}, "ground_state": {"method": "r²SCAN", "program": "our DFT code", "energy_above_hull_meV_per_atom": 0, "magnetic_order": "none"}, "notes_on_the_results": {"notes": ["Charges from +2 to −2 were calculated, in a supercell of 80 atoms whose images lie 10.5 Å apart. There, at one mean-value k-point, away from Γ, VASP relaxed 16 defect structures with PBEsol, and then, with r²SCAN, the best at each charge that the defect held. A relaxation stops, often at its first step in the second functional, once it is predicted to gain under 4 meV more in the first or 8 meV in the second, and that gain is counted. One that runs out of steps may have up to 50 meV left. The size correction (after Kumagai and Oba) uses a static permittivity of 6.1 to 11.2 by axis. Of two sites it is on the one that is lowest at a charge of 0, by 0.34 eV in PBEsol. Its other charges were started only there, and on another site its levels may differ.", "VASP then ran HSE06 on one of the defect's structures and on the perfect cell, with the atoms held. Those are the states that were stable in r²SCAN or might become so, and the hybrid hasn't tested any other charge. The valence-band top is the perfect cell's highest level, moved by r²SCAN's step from its k-point to the true top, and the gap of 2.5 eV is HSE06's by our DFT code. These values leave out spin–orbit coupling, which narrows the ground state's gap by 0.02 eV.", "The defect is neutral at every Fermi level, with no level found in the gap. No positive state was found to be stable in the gap. No negative state was found to be stable in the gap.", "Counting from the valence-band top, the study from r²SCAN's energies, in the same gap, has no level in the gap.", "At a charge of 0, it has 3 Au at 2.23 to 2.28 Å, where O had 3 Au at 2.01 to 2.07 Å, and lies 0.3 Å off the site.", "HSE06 often makes so wide a gap too narrow, by a few tenths of an eV or, in the widest, by over 2 eV, so levels may lie further from one edge or both than is given, and one just inside the true gap may be missed."]}, "run_times": {"this_property": ["Our DFT code, r²SCAN single point (10 atoms, 81 k-points): 7 s on 4 vCPUs (AMD EPYC).", "Our DFT code, HSE06 single point with band energies (10 atoms, 162 k-points, bands at 3 k-points): 98 s on 16 vCPUs (AMD EPYC).", "Our DFT code, r²SCAN single point with band energies (10 atoms, 192 k-points, bands at 4 k-points): 13 s on 4 vCPUs (AMD EPYC).", "Our DFT code, r²SCAN DFPT Γ-point phonons, permittivity and Born charges with their ground state (10 atoms, 160 k-points, further k-points of its own for the field's response): 37 s on 16 vCPUs (AMD EPYC).", "pydefect, finite-size charge corrections, 12 runs: 2 to 3 s each on 4 vCPUs (AMD EPYC), summing to 30 s.", "Its runs, timed or not, include those on the perfect crystal, and the semilocal search for the defect's structures."]}}